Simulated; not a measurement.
{"formula": "Ba2Pt6BSb", "space_group": "R-3m", "property": "orbital make-up of the electronic states", "method": {"name": "r²SCAN, with Löwdin's projections of the states", "program": "our DFT code", "known_error": "In our tests on 61 crystals, our DFT code and VASP agreed within 0.05 eV on a centre and 1 point on a share nine times in ten, but another choice of orbitals often changes a share by 10 to 60% of itself, and typically moves a centre by 0.1 eV, or by 0.3 for an early metal's d and 0.7 for a metal's p."}, "notes": ["Our DFT code projects the states on free atoms' orbitals, made orthogonal by Löwdin's method, and our own script averages over energy, so counts and shares are approximate.", "A shell's centre is the mean energy of the middle 80% of its filled states, over all its element's atoms, and its marks are the means around their 10% and 90% points. Its count includes its share of the bonds, so a formally empty shell has one too.", "Energies are from the Fermi level, and states are counted down to −12 eV, or −17 for Ba 5p, B 2p, Sb 5s and Sb 5p. A shell may have gaps between its marks, so its centre is a mean and needn't be a level. Weight in a distant band can pull a mark far out, and the centre too.", "Densities of states are of both spins, and are converged to about 5%, except beside narrow peaks and in dips. Those at the Fermi level are averaged over about 0.1 eV, so beside a steep edge they take in its tail.", "The rest of the states lies in shells that aren't named, such as most elements' outer s, or in no orbital, as between the atoms. Most metals' empty p shells aren't projected on, so their neighbours' counts and shares take in part of that weight.", "The empty d shell of Ba is projected on for the shares, and not for the counts.", "The d shell of Ba is wide enough to take in part of the neighbours' states, so its weight at the Fermi level can be too high.", "These states are calculated without spin–orbit coupling, which would split Ba 5p, Pt 5d and Sb 5p."], "structure": {"cell": {"a": 6.172, "c": 18.611}, "sites": [["Ba", "6c", 0, 0, 0.2167], ["Pt", "18h", 0.1525, 0.8475, 0.6137], ["B", "3a", 0, 0, 0], ["Sb", "3b", 0, 0, 0.5]], "relaxed_in": "r²SCAN", "starting_structure": "a calculated one from the Alexandria database"}, "values": {"filled_shells": {"Ba 5p": {"electrons_per_atom": 6.0, "centre_eV": -13.26, "lower_mark_eV": -13.6, "upper_mark_eV": -12.2}, "Pt 5d": {"electrons_per_atom": 9.1, "centre_eV": -3.19, "lower_mark_eV": -5.4, "upper_mark_eV": -1.4}, "B 2p": {"electrons_per_atom": 2.7, "centre_eV": -4.67, "lower_mark_eV": -7.2, "upper_mark_eV": -0.7}, "Sb 5s": {"electrons_per_atom": 1.6, "centre_eV": -10.66, "lower_mark_eV": -12.1, "upper_mark_eV": -5.8}, "Sb 5p": {"electrons_per_atom": 3.6, "centre_eV": -4.33, "lower_mark_eV": -7.4, "upper_mark_eV": -1.2}}, "states_at_the_fermi_level_per_eV_per_atom": 0.43, "mean_states_per_eV_per_atom_in_ranges_from_the_fermi_level": {"−1.5 to 0 eV": 0.55, "−0.3 to 0 eV": 0.39, "0 to 0.3 eV": 0.47, "0 to 1.5 eV": 0.36}, "shares_at_the_fermi_level_percent": {"Pt 5d": 57, "Ba 5d": 13, "Sb 5p": 10, "B 2p": 4, "the rest": 15}, "states_at_the_fermi_level_per_eV_per_atom_of_its_element": {"Ba 5d": 0.27, "Pt 5d": 0.4, "B 2p": 0.18, "Sb 5s": 0.019, "Sb 5p": 0.43}}, "ground_state": {"method": "r²SCAN", "program": "our DFT code", "energy_above_hull_meV_per_atom": 50, "magnetic_order": "none"}, "notes_on_the_results": {"notes": ["Within 1.5 eV of the Fermi level the density of states, per eV and atom and averaged over about 0.1 eV, is highest (1.28) at the lower end of that range. Within 1.5 eV of the Fermi level it is lowest (0.26) at +0.70 eV."]}, "run_times": {"this_property": ["Our DFT code, r²SCAN single point with density of states, 2 runs (10 atoms, 7×7×7 k-mesh, 13×13×13 k-mesh for the density of states): 22 to 24 s each on 16 vCPUs (AMD EPYC).", "Of these, the runs added for the analysis of the shells (methods run: r²SCAN) used 6.4 vCPU-minutes.", "Of these, the runs added for the analysis of the Fermi level (methods run: r²SCAN) used 5.9 vCPU-minutes.", "A calculation may also rest on runs that weren't added for it."]}}